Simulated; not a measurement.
{"formula": "MnRhAs2", "space_group": "Pmn2_1", "property": "plasma frequency and Fermi velocity", "method": {"name": "r²SCAN", "program": "The DFT code and BoltzTraP2 26.3.1", "known_error": "In our tests on 28 metals, its plasma frequencies missed the measured ones by 13% in the median and were mostly too high, most of all in the magnets Fe and FeSn, at 1.7 and 2.6 times the measured."}, "notes": ["BoltzTraP2 interpolated the bands from 270 irreducible k-points. The sums over the Fermi surface are at 300 K, without spin–orbit coupling. The plasma frequency is Drude's, unscreened. All electrons are taken to have one mean free path λ, which isn't calculated. Correlations that make electrons heavier are left out.", "These are the figures of the magnetic order that is given, and can change much with that order.", "The remaining notes are on the crystal's structure and ground state.", "r²SCAN can give a metal moments that are too large, or that the real one lacks, and can choose the wrong order."], "structure": {"cell": {"a": 3.707, "b": 5.605, "c": 6.25}, "sites": [["Mn", "2a", 0, 0.2395, 0], ["Rh", "2a", 0, 0.7483, 0.084], ["As", "2a", 0, 0.0555, 0.3751], ["As", "2a", 0, 0.5359, 0.7092]], "relaxed_in": "r²SCAN", "starting_structure": "a calculated one from the Open Quantum Materials Database"}, "values": {"plasma_frequency_eV": 3.35, "rms_fermi_velocity_1e5_m_per_s": 4.26, "resistivity_times_mean_free_path_1e-16_ohm_m2": 19.8, "lowest_plasma_frequency_eV": 3.12, "highest_plasma_frequency_eV": 3.62, "resistivity_times_mean_free_path_along_best_axis_1e-16_ohm_m2": 16.4, "resistivity_times_mean_free_path_along_worst_axis_1e-16_ohm_m2": 22.9, "spin_polarisation_of_current_percent": 18}, "ground_state": {"method": "r²SCAN", "program": "dft", "energy_above_hull_meV_per_atom": 56, "magnetic_order": "ferromagnetic"}, "notes_on_the_results": {"notes": ["The plasma frequency is 3.62 eV along a, 3.30 along b and 3.12 along c, with a root mean square of 3.35.", "The resistivity times λ is 16.4 × 10⁻¹⁶ Ω m² along a, 21.3 along b and 22.9 along c, with a harmonic mean of 19.8.", "The mean plasma frequency is 2.57 eV for the majority spin and 2.15 eV for the minority spin, which add in squares. In these sums the two spins have 0.22 and 0.17 states per eV and atom, with root-mean-square velocities of 4.34 and 4.16 × 10⁵ m/s. With one relaxation time, the current's spin polarisation is 18%, in favour of the majority spin."]}, "run_times": {"this_property": ["r²SCAN single point with band energies, 3 runs (8 atoms, 720 k-points, spin-polarised): from 40 s (bands at 105 k-points) to 64 s (bands at 320 k-points) on 16 vCPUs (Intel Xeon), summing to 2.7 min.", "BoltzTraP2, band interpolation and Boltzmann transport, 2 runs (8 atoms, 10 bands): 5 s (105 irreducible k-points) and 6 s (270 irreducible k-points) on 4 vCPUs (AMD EPYC).", "Together these used 44 vCPU-minutes."]}}